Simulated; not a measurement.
{"formula": "Y3Te2Se", "space_group": "C2/m", "property": "orbital make-up of the electronic states", "method": {"name": "r²SCAN+rVV10, with Löwdin's projections of the states", "program": "our DFT code", "known_error": "In our tests on 61 crystals, our DFT code and VASP agreed within 0.05 eV on a centre and 1 point on a share nine times in ten, but another choice of orbitals often changes a share by 10 to 60% of itself, and typically moves a centre by 0.1 eV, or by 0.3 for an early metal's d and 0.7 for a metal's p."}, "notes": ["Our DFT code projects the states on free atoms' orbitals, made orthogonal by Löwdin's method, and our own script averages over energy, so counts and shares are approximate.", "A shell's centre is the mean energy of the middle 80% of its filled states, over all its element's atoms, and its marks are the means around their 10% and 90% points. Its count includes its share of the bonds, so a formally empty shell has one too.", "Energies are from the Fermi level, and states are counted down to −17 eV. A shell may have gaps between its marks, so its centre is a mean and needn't be a level. Weight in a distant band can pull a mark far out, and the centre too.", "Densities of states are of both spins, and are converged to about 5%, except beside narrow peaks and in dips. Those at the Fermi level are averaged over about 0.1 eV, so beside a steep edge they take in its tail.", "The rest of the states lies in shells that aren't named, such as most elements' outer s, or in no orbital, as between the atoms. Most metals' empty p shells aren't projected on, so their neighbours' counts and shares take in part of that weight.", "The d shell of Y is wide enough to take in part of the neighbours' states, so its weight in the filled states and at the Fermi level can be too high.", "These states are calculated without spin–orbit coupling, which would split Se 4p and Te 5p."], "values": {"filled_shells": {"Y 4d": {"electrons_per_atom": 2.3, "centre_eV": null, "lower_mark_eV": null, "upper_mark_eV": -0.3}, "Te 5s": {"electrons_per_atom": 1.6, "centre_eV": -12.82, "lower_mark_eV": -13.2, "upper_mark_eV": -12.4}, "Te 5p": {"electrons_per_atom": 4.6, "centre_eV": -4.44, "lower_mark_eV": -5.8, "upper_mark_eV": -3.3}, "Se 4p": {"electrons_per_atom": 4.5, "centre_eV": -5.42, "lower_mark_eV": -6.3, "upper_mark_eV": -4.4}}, "states_at_the_fermi_level_per_eV_per_atom": 0.38, "mean_states_per_eV_per_atom_in_ranges_from_the_fermi_level": {"−1.5 to 0 eV": 0.32, "−0.3 to 0 eV": 0.4, "0 to 0.3 eV": 0.39, "0 to 1.5 eV": 0.74}, "shares_at_the_fermi_level_percent": {"Y 4d": 85, "Te 5p": 5, "Se 4p": 1, "Te 5s": 1, "the rest": 8}, "states_at_the_fermi_level_per_eV_per_atom_of_its_element": {"Y 4d": 0.65, "Te 5s": 0.007, "Te 5p": 0.059, "Se 4p": 0.031}}, "structure": {"cell": {"a": 7.339, "b": 12.755, "c": 7.389, "beta": 109.37}, "sites": [["Y", "4i", 0.2159, 0, 0.7157], ["Y", "8j", 0.2474, 0.1765, 0.2751], ["Te", "2a", 0, 0, 0], ["Te", "2d", 0, 0.5, 0.5], ["Te", "4g", 0, 0.3411, 0], ["Se", "4h", 0, 0.1691, 0.5]], "relaxed_in": "r²SCAN+rVV10", "starting_structure": "a calculated one from the Alexandria database"}, "ground_state": {"method": "r²SCAN+rVV10", "program": "our DFT code", "energy_above_hull_meV_per_atom": 44, "magnetic_order": "none"}, "notes_on_the_results": {"notes": ["Part of Y 4d lies far down, among the s bands, which pull its lower mark down to −9.5 eV, and can pull its centre too, which comes out at −3.39 eV, so neither is given as a value.", "Within 1.5 eV of the Fermi level the density of states, per eV and atom and averaged over about 0.1 eV, is highest (1.17) at the upper end of that range. Within 1.5 eV of the Fermi level it is lowest (0.12) at the lower end of that range."]}, "run_times": {"this_property": ["Our DFT code, r²SCAN+rVV10 single point with density of states (12 atoms, 180 k-points, 1,210-point k-mesh for the density of states): 63 s on 16 vCPUs (AMD EPYC)."]}}